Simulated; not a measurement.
{"formula": "Sr2Mg6IrPt", "space_group": "Fm-3m", "property": "optical response and colour of a metal", "method": {"name": "r²SCAN", "program": "dft", "known_error": "In our tests on 21 metals, its reflectance near 633 nm missed the measured one by 4 percentage points in the median, but by 19 to 28 in copper, TiN and AuAl₂, and in an earlier test by 38 in VN."}, "notes": ["The spectrum is that of independent particles, without local fields or spin–orbit coupling. The free electrons' damping isn't calculated, but taken as 0.1 eV. The transitions between bands are smeared by 0.1 eV, and their lifetimes, which would smooth peaks and dips, are left out.", "A reflectance is a flat surface's at normal incidence, and the colour is that of its mirror reflection in daylight. They and ε are means over polarisations. The film is free-standing and has that mean ε, and the sunlight is AM1.5G. The sphere is far smaller than the wavelength, and a value for a range is a mean over photon energy.", "The lowest plasmon is taken as the first energy at which ε₁ rises through zero with an ε₂ under 2, or under 5 if that zero is sharp. The strongest peak of energy loss can lie far higher. Over 8 eV ε₁ often grazes zero, so the plasmon can be many eV wide, and another zero could have counted. Its energy hasn't been tested against measurement."], "structure": {"cell": {"a": 10.154}, "sites": [["Sr", "8c", 0.25, 0.25, 0.25], ["Mg", "24e", 0.2489, 0, 0], ["Ir", "4a", 0, 0, 0], ["Pt", "4b", 0.5, 0.5, 0.5]], "relaxed_in": "r²SCAN", "starting_structure": "a calculated one from the Alexandria database"}, "values": {"unscreened_plasma_energy_of_free_electrons_eV": 3.8, "lowest_plasmon_eV": 9.85, "interband_onset_eV": null, "reflectance_percent": {"450 nm": 53, "550 nm": 48, "633 nm": 45, "650 nm": 44}, "permittivity_at_633_nm": {"ε1": 6.4, "ε2": 16}, "interband_ε2": {"0.5 eV": 21, "0.75 eV": 28, "1 eV": 8.8, "1.25 eV": 6.8, "1.5 eV": 7.4, "2 eV": 16, "3 eV": 10, "5 eV": 3.4}, "colour_CIELAB": {"L*": 75, "a*": 0, "b*": -4, "C*": 4}, "sunlight_absorbed_by_an_opaque_piece_percent": 50, "daylight_through_a_10_nm_film_percent": 28, "absorption_of_a_small_sphere_in_water_um2_per_um3": {"400 to 700 nm": 17, "700 to 1350 nm": 11}, "mean_interband_ε2_from_800_to_2500_nm": 15}, "ground_state": {"method": "r²SCAN", "program": "dft", "energy_above_hull_meV_per_atom": 70, "magnetic_order": "none"}, "notes_on_the_results": {"notes": ["The mean ε₁ first rises through zero at 1.29 eV, but with an ε₂ of 7.4 that is too damped to count as a plasmon. The lowest zero that is sharp, or has little loss, is the plasmon at 9.85 eV.", "Up to 8 eV, the mean ε₂ of the transitions between bands has local peaks of 39 at 0.6 eV and 16 at 2.1 eV. It is already over 1 at 0.3 eV, the lowest energy that is looked at, so no onset is given. A clear window, in which it stays under 1 just above the plasmon, is looked for only where the plasmon lies under 5 eV.", "Between 0.5 and 5 eV, a small sphere of it in water absorbs with its most prominent peak at 1.22 eV, where its cross-section for each volume is 16 μm² per μm³ and ε is −2.1 + 7.7i. By 5 eV that cross-section has risen further, to 129. The sphere's plasmon needs ε₁ near −3.5 and a small ε₂."]}, "run_times": {"this_property": ["r²SCAN single point with independent-particle optics (10 atoms, 6×6×6 k-mesh, 151 bands, k·p interpolation between the k-points): 36 s on 4 vCPUs (AMD EPYC)."]}}